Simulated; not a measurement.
{"formula": "PtSe2", "space_group": "P-3m1", "property": "relaxed structure and ground state", "method": {"name": "vdW-DF2", "program": "VASP 6.6.1", "in_general": "The crystal is relaxed with density functional theory in VASP, a plane-wave PAW code, using vdW-DF2, a nonlocal van der Waals functional, with spin. DFT starts from a learned potential's guess (PET-MAD or PET-OMat) where that lies near the starting structure, and from the starting structure too where the guess goes far. A few collinear magnetic orders are tried wherever a moment survives, and the relaxation keeps the starting symmetry unless such an order lowers it. All this is at 0 K, for perfectly ordered crystals, without zero-point energy, spin–orbit coupling or a Hubbard U. VASP gives the energies, forces and stresses, and our own optimiser moves the atoms and the cell, with the stress corrected for the finite cutoff."}, "values": {"volume_Å3_per_atom": 24.72, "density_g_per_cm3": 7.91, "formation_energy_eV_per_atom": -0.356, "band_gap_eV": 0.0, "magnetic_order": "none"}, "structure": {"cell": {"a": 3.877, "c": 5.697}, "sites": [["Pt", "1a", 0, 0, 0], ["Se", "2d", "1/3", "2/3", 0.2396]], "relaxed_in": "vdW-DF2", "starting_structure": "a measured one from the Crystallography Open Database", "before_relaxation": {"space_group": "P-3m1", "cell": {"a": 3.731, "c": 5.072}, "sites": [["Pt", "1a", 0, 0, 0], ["Se", "2d", "1/3", "2/3", 0.25]]}}, "measured": ["Measured at an unlisted temperature: a = 3.731 Å and c = 5.072 Å (Zeitschrift für Physikalische Chemie, Abteilung B: Chemie der Elementarprozesse, Aufbau der Materie 2, 349, 1929; COD 1539198). Cells that old were often given in kX units, and so may be 0.2% too short. The relaxed volume is 21.3% larger. In the measured cell, the relaxed fractional coordinates put every atom within 0.06 Å of its measured place."], "notes_on_the_results": {"notes": ["Relaxed PtSe₂: space group P-3m1, 3 atoms in the primitive cell, 24.72 Å³ per atom, 7.91 g/cm³", "Neighbours: Pt has 6 Se at 2.62 Å [PtSe₆ octahedron, angles 85 to 95°]. Se has 3 Pt at 2.62 Å. The shortest Pt–Pt distance is 3.88 Å.", "The strongest bonds, judged by their lengths, form layers, and the shortest contact between those is Se–Se at 3.72 Å.", "DFT ends in this structure both from the starting structure and from a learned potential's guess.", "Formation energy: −0.356 eV per atom, from fcc Pt (space group Fm-3m) and trigonal Se (space group P3_121).", "Magnetism: no moments. No lower state came from starting with parallel spins.", "Band gap (vdW-DF2): none, as the valence and conduction bands overlap, by at least 0.12 eV. The density of states at the Fermi level, averaged over about 0.1 eV, is 0.07 per eV per atom."]}, "run_times": {"this_calculation": ["VASP, vdW-DF2 single point, 6 runs (3 atoms): from 15 s (100 k-points, spin-polarised, light settings) to 32 s (384 k-points, spin-polarised, light settings) on 16 vCPUs, summing to 2.1 min.", "The learned potential PET-OMat, finite-difference Hessian to precondition DFT's relaxation, 4 runs (3 atoms): 9 to 11 s each on 4 vCPUs (AMD EPYC), summing to 39 s.", "VASP, vdW-DF2 relaxation, 4 runs (3 atoms): from 39 s (72 k-points, 3 steps) to 2.3 min (1,764 k-points, 3 steps) on 16 vCPUs, summing to 6.0 min.", "VASP, vdW-DF2 single point with band energies (3 atoms, 700 k-points, bands at 832 k-points): 84 s on 16 vCPUs (Intel Xeon).", "Together these used 2.6 vCPU-hours."]}}